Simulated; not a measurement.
{"formula": "YAgP2", "space_group": "P4/nmm", "property": "electric field gradients and quadrupole couplings", "method": {"name": "r²SCAN", "program": "dft", "known_error": "In our tests on 74 crystals, 83 quadrupole couplings of various elements lay typically 10% from the measured ones, and within 25% four times in five, though small ones can be far off."}, "notes": ["The gradients are for atoms at rest. Vzz is the tensor's principal value of largest size. A site's number counts its element's sites in the structure's order."], "caution": "Some of these results are doubtful; see the notes after them.", "structure": {"origin_choice": 2, "cell": {"a": 3.818, "c": 10.317}, "sites": [["Y", "2c", 0.25, 0.25, 0.2803], ["Ag", "2a", 0.75, 0.25, 0], ["P", "2b", 0.75, 0.25, 0.5], ["P", "2c", 0.25, 0.25, 0.817]], "relaxed_in": "r²SCAN", "starting_structure": "a calculated one from the Alexandria database"}, "values": {"sites": {"Y": {"Vzz_1e21_V_per_m2": 3.46, "asymmetry": 0.0}, "Ag": {"Vzz_1e21_V_per_m2": 0.8, "asymmetry": 0.0, "Vzz_axis": "along c"}, "P1": {"Vzz_1e21_V_per_m2": -14.3, "asymmetry": 0.0}, "P2": {"Vzz_1e21_V_per_m2": 4.81, "asymmetry": 0.0}}}, "ground_state": {"method": "r²SCAN", "program": "dft", "energy_above_hull_meV_per_atom": 135, "magnetic_order": "none"}, "notes_on_the_results": {"notes": ["By Löwdin's projections, Ag's d orbitals hold 9.81 electrons, and dxy + dx²−y² − (dxz + dyz)/2 − dz² is +0.03, with z along the axis of Vzz. These counts move charge from anions to cations, so they compare only between sites with like neighbours, and to about 0.03 electron. A positive imbalance makes Vzz more positive, but uneven p orbitals, which aren't counted, often outweigh it.", "At Y, P1 and P2, a coarser mesh of k-points may change the gradient by up to a quarter, or by 0.04 × 10²¹ V/m² where it is small."]}, "run_times": {"this_property": ["r²SCAN single point with electric field gradients (8 atoms, 2,700 k-points): 14 s on 16 vCPUs (Intel Xeon).", "r²SCAN single point with electric field gradients (8 atoms, 1,296 k-points): 28 s on 4 vCPUs (Intel Xeon).", "r²SCAN single point (8 atoms, 588 k-points): 30 s on 4 vCPUs (Intel Xeon).", "Together these used 7.6 vCPU-minutes."]}}